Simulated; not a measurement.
{"series": "on hydroxylated monoclinic ZrO₂(-111), with 4.5 bridging OH per nm²: first a precursor of Zr binds at O–H and loses NMe₂ as HNMe₂; and in this step H₂O replaces the grafted group's NMe₂ with OH, releasing HNMe₂", "what_changes": "the rest of the precursor", "about": "These values are gathered from the members' own records, and the series may have further members that aren't given here. A pair of members is compared in the methods that have both. The methods disagree on it if two put it in opposite orders, each by more than any stated margin, and it's otherwise too close to tell if one is within that margin. Signs are counted likewise. A percentage is null where the mean size is within the margin. Agreement between methods doesn't show that they're right.", "quantities": [{"quantity": "the barrier from the lowest earlier minimum on the surface to the saddle, in eV", "methods_and_checks": ["Plane-wave PAW DFT on slabs in the DFT code, with no zero-point terms. A learned potential proposed the structures, r²SCAN+rVV10 converged them, and any other method is a single point on those. This sort of step missed our check against measurements. Against 4 measured apparent activation energies, of silanes with silica's OH and of water with Al–CH₃, with zero-point terms added, r²SCAN+rVV10 was off by 0.27 eV on average (31% of their mean size), and too low in 2. On the same structures the error was 0.26 eV (30%) in HSE06-D3(BJ), 0.28 eV (33%) in rev-vdW-DF2, 0.48 eV (56%) in RPBE. Of 5 differences over 0.3 eV between those cases, r²SCAN+rVV10 had the right sign in 3, and was off by 0.45 eV (55%) on average. One reference was measured in supercritical CO₂, and one is our slope through two measured rates. No barrier of a metal precursor, or on a nitride, was checked. As a rough test of energies, one molecule's ligand exchanges in r²SCAN+rVV10 released this share of a whole cycle's measured heat, which includes the film's condensation: 72% for Al₂O₃. RPBE has no dispersion term, so can put a state that dispersion binds, as it does a large adsorbed molecule, far too high. The methods' agreement is therefore also counted without it."], "members": [{"member": "Zr(NMe₂)₄", "note": "Its own record lists a doubt. It counts from the gas bound at another site.", "r²SCAN+rVV10": 1.21, "HSE06-D3(BJ)": 1.28, "rev-vdW-DF2": 1.16, "RPBE": 1.07, "ωB97M-V": 1.33}, {"member": "ZrCp(NMe₂)₃", "note": "Its own record lists a doubt. It counts from the gas bound at another site.", "r²SCAN+rVV10": 1.67, "HSE06-D3(BJ)": 1.81, "rev-vdW-DF2": 1.62, "RPBE": 1.6, "ωB97M-V": 1.79}], "agreement": {"margin": 0.03, "all methods but RPBE": {"on_each_member's_sign": {"agree": 2, "disagree": 0}, "on_each_pair's_order": {"agree": 1, "disagree": 0}}, "all methods": {"on_each_member's_sign": {"agree": 2, "disagree": 0}, "on_each_pair's_order": {"agree": 1, "disagree": 0}}, "HSE06-D3(BJ) against r²SCAN+rVV10": {"on_each_member's_sign": {"agree": 2, "disagree": 0}, "on_each_pair's_order": {"agree": 1, "disagree": 0}, "mean_difference": 0.105, "mean_absolute_difference_as_percent_of_the_mean_size": 7.3, "mean_absolute_difference_in_changes_between_members_as_percent_of_their_mean_size": 15.2}, "rev-vdW-DF2 against r²SCAN+rVV10": {"on_each_member's_sign": {"agree": 2, "disagree": 0}, "on_each_pair's_order": {"agree": 1, "disagree": 0}, "mean_difference": -0.05, "mean_absolute_difference_as_percent_of_the_mean_size": 3.5, "mean_absolute_difference_in_changes_between_members_as_percent_of_their_mean_size": 0.0}, "ωB97M-V against r²SCAN+rVV10": {"on_each_member's_sign": {"agree": 2, "disagree": 0}, "on_each_pair's_order": {"agree": 1, "disagree": 0}, "mean_difference": 0.12, "mean_absolute_difference_as_percent_of_the_mean_size": 8.3, "mean_absolute_difference_in_changes_between_members_as_percent_of_their_mean_size": 0.0}, "RPBE against r²SCAN+rVV10": {"on_each_member's_sign": {"agree": 2, "disagree": 0}, "on_each_pair's_order": {"agree": 1, "disagree": 0}, "mean_difference": -0.105, "mean_absolute_difference_as_percent_of_the_mean_size": 7.3, "mean_absolute_difference_in_changes_between_members_as_percent_of_their_mean_size": 15.2}}}, {"quantity": "the largest rise on the whole way from the reactants to the products, any desorption included, in eV", "methods_and_checks": ["Plane-wave PAW DFT on slabs in the DFT code, with no zero-point terms. A learned potential proposed the structures, r²SCAN+rVV10 converged them, and any other method is a single point on those. This sort of step missed our check against measurements. Against 4 measured apparent activation energies, of silanes with silica's OH and of water with Al–CH₃, with zero-point terms added, r²SCAN+rVV10 was off by 0.27 eV on average (31% of their mean size), and too low in 2. On the same structures the error was 0.26 eV (30%) in HSE06-D3(BJ), 0.28 eV (33%) in rev-vdW-DF2, 0.48 eV (56%) in RPBE. Of 5 differences over 0.3 eV between those cases, r²SCAN+rVV10 had the right sign in 3, and was off by 0.45 eV (55%) on average. One reference was measured in supercritical CO₂, and one is our slope through two measured rates. No barrier of a metal precursor, or on a nitride, was checked. As a rough test of energies, one molecule's ligand exchanges in r²SCAN+rVV10 released this share of a whole cycle's measured heat, which includes the film's condensation: 72% for Al₂O₃. RPBE has no dispersion term, so can put a state that dispersion binds, as it does a large adsorbed molecule, far too high. The methods' agreement is therefore also counted without it."], "members": [{"member": "Zr(NMe₂)₄", "note": "Its own record lists a doubt. It counts from the gas bound at another site.", "r²SCAN+rVV10": 1.21, "HSE06-D3(BJ)": 1.28, "rev-vdW-DF2": 1.16, "RPBE": 1.07, "ωB97M-V": 1.33}, {"member": "ZrCp(NMe₂)₃", "note": "Its own record lists a doubt. It counts from the gas bound at another site.", "r²SCAN+rVV10": 1.67, "HSE06-D3(BJ)": 1.81, "rev-vdW-DF2": 1.62, "RPBE": 1.6, "ωB97M-V": 1.79}], "agreement": {"margin": 0.03, "all methods but RPBE": {"on_each_member's_sign": {"agree": 2, "disagree": 0}, "on_each_pair's_order": {"agree": 1, "disagree": 0}}, "all methods": {"on_each_member's_sign": {"agree": 2, "disagree": 0}, "on_each_pair's_order": {"agree": 1, "disagree": 0}}, "HSE06-D3(BJ) against r²SCAN+rVV10": {"on_each_member's_sign": {"agree": 2, "disagree": 0}, "on_each_pair's_order": {"agree": 1, "disagree": 0}, "mean_difference": 0.105, "mean_absolute_difference_as_percent_of_the_mean_size": 7.3, "mean_absolute_difference_in_changes_between_members_as_percent_of_their_mean_size": 15.2}, "rev-vdW-DF2 against r²SCAN+rVV10": {"on_each_member's_sign": {"agree": 2, "disagree": 0}, "on_each_pair's_order": {"agree": 1, "disagree": 0}, "mean_difference": -0.05, "mean_absolute_difference_as_percent_of_the_mean_size": 3.5, "mean_absolute_difference_in_changes_between_members_as_percent_of_their_mean_size": 0.0}, "ωB97M-V against r²SCAN+rVV10": {"on_each_member's_sign": {"agree": 2, "disagree": 0}, "on_each_pair's_order": {"agree": 1, "disagree": 0}, "mean_difference": 0.12, "mean_absolute_difference_as_percent_of_the_mean_size": 8.3, "mean_absolute_difference_in_changes_between_members_as_percent_of_their_mean_size": 0.0}, "RPBE against r²SCAN+rVV10": {"on_each_member's_sign": {"agree": 2, "disagree": 0}, "on_each_pair's_order": {"agree": 1, "disagree": 0}, "mean_difference": -0.105, "mean_absolute_difference_as_percent_of_the_mean_size": 7.3, "mean_absolute_difference_in_changes_between_members_as_percent_of_their_mean_size": 15.2}}}, {"quantity": "the saddle's energy from the gas, in eV", "methods_and_checks": ["Plane-wave PAW DFT on slabs in the DFT code, with no zero-point terms. A learned potential proposed the structures, r²SCAN+rVV10 converged them, and any other method is a single point on those. This sort of step missed our check against measurements. Against 4 measured apparent activation energies, of silanes with silica's OH and of water with Al–CH₃, with zero-point terms added, r²SCAN+rVV10 was off by 0.27 eV on average (31% of their mean size), and too low in 2. On the same structures the error was 0.26 eV (30%) in HSE06-D3(BJ), 0.28 eV (33%) in rev-vdW-DF2, 0.48 eV (56%) in RPBE. Of 5 differences over 0.3 eV between those cases, r²SCAN+rVV10 had the right sign in 3, and was off by 0.45 eV (55%) on average. One reference was measured in supercritical CO₂, and one is our slope through two measured rates. No barrier of a metal precursor, or on a nitride, was checked. As a rough test of energies, one molecule's ligand exchanges in r²SCAN+rVV10 released this share of a whole cycle's measured heat, which includes the film's condensation: 72% for Al₂O₃. RPBE has no dispersion term, so can put a state that dispersion binds, as it does a large adsorbed molecule, far too high. The methods' agreement is therefore also counted without it."], "members": [{"member": "Zr(NMe₂)₄", "note": "Its own record lists a doubt.", "r²SCAN+rVV10": -0.03, "HSE06-D3(BJ)": 0.1, "rev-vdW-DF2": 0.06, "RPBE": 0.53, "ωB97M-V": 0.08}, {"member": "ZrCp(NMe₂)₃", "note": "Its own record lists a doubt.", "r²SCAN+rVV10": 0.49, "HSE06-D3(BJ)": 0.66, "rev-vdW-DF2": 0.59, "RPBE": 1.14, "ωB97M-V": 0.65}], "agreement": {"margin": 0.03, "all methods but RPBE": {"on_each_member's_sign": {"agree": 1, "disagree": 0, "too_close_to_tell": 1}, "on_each_pair's_order": {"agree": 1, "disagree": 0}}, "all methods": {"on_each_member's_sign": {"agree": 1, "disagree": 0, "too_close_to_tell": 1}, "on_each_pair's_order": {"agree": 1, "disagree": 0}}, "HSE06-D3(BJ) against r²SCAN+rVV10": {"on_each_member's_sign": {"agree": 1, "disagree": 0, "too_close_to_tell": 1}, "on_each_pair's_order": {"agree": 1, "disagree": 0}, "mean_difference": 0.15, "mean_absolute_difference_as_percent_of_the_mean_size": 57.7, "mean_absolute_difference_in_changes_between_members_as_percent_of_their_mean_size": 7.7}, "rev-vdW-DF2 against r²SCAN+rVV10": {"on_each_member's_sign": {"agree": 1, "disagree": 0, "too_close_to_tell": 1}, "on_each_pair's_order": {"agree": 1, "disagree": 0}, "mean_difference": 0.095, "mean_absolute_difference_as_percent_of_the_mean_size": 36.5, "mean_absolute_difference_in_changes_between_members_as_percent_of_their_mean_size": 1.9}, "ωB97M-V against r²SCAN+rVV10": {"on_each_member's_sign": {"agree": 1, "disagree": 0, "too_close_to_tell": 1}, "on_each_pair's_order": {"agree": 1, "disagree": 0}, "mean_difference": 0.135, "mean_absolute_difference_as_percent_of_the_mean_size": 51.9, "mean_absolute_difference_in_changes_between_members_as_percent_of_their_mean_size": 9.6}, "RPBE against r²SCAN+rVV10": {"on_each_member's_sign": {"agree": 1, "disagree": 0, "too_close_to_tell": 1}, "on_each_pair's_order": {"agree": 1, "disagree": 0}, "mean_difference": 0.605, "mean_absolute_difference_as_percent_of_the_mean_size": 232.7, "mean_absolute_difference_in_changes_between_members_as_percent_of_their_mean_size": 17.3}}}, {"quantity": "the adsorption energy, in eV", "methods_and_checks": ["Plane-wave PAW DFT on slabs in the DFT code, with no zero-point terms. A learned potential proposed the structures, r²SCAN+rVV10 converged them, and any other method is a single point on those. This sort of step missed our check against measurements. Against 4 measured apparent activation energies, of silanes with silica's OH and of water with Al–CH₃, with zero-point terms added, r²SCAN+rVV10 was off by 0.27 eV on average (31% of their mean size), and too low in 2. On the same structures the error was 0.26 eV (30%) in HSE06-D3(BJ), 0.28 eV (33%) in rev-vdW-DF2, 0.48 eV (56%) in RPBE. Of 5 differences over 0.3 eV between those cases, r²SCAN+rVV10 had the right sign in 3, and was off by 0.45 eV (55%) on average. One reference was measured in supercritical CO₂, and one is our slope through two measured rates. No barrier of a metal precursor, or on a nitride, was checked. As a rough test of energies, one molecule's ligand exchanges in r²SCAN+rVV10 released this share of a whole cycle's measured heat, which includes the film's condensation: 72% for Al₂O₃. RPBE has no dispersion term, so can put a state that dispersion binds, as it does a large adsorbed molecule, far too high. The methods' agreement is therefore also counted without it."], "members": [{"member": "Zr(NMe₂)₄", "note": "Its own record lists a doubt.", "r²SCAN+rVV10": -1.24, "HSE06-D3(BJ)": -1.18, "rev-vdW-DF2": -1.1, "RPBE": -0.54, "ωB97M-V": -1.25}, {"member": "ZrCp(NMe₂)₃", "note": "Its own record lists a doubt. In its adsorbed state a bond of the surface's own has already changed.", "r²SCAN+rVV10": -1.18, "HSE06-D3(BJ)": -1.15, "rev-vdW-DF2": -1.04, "RPBE": -0.46, "ωB97M-V": -1.14}], "agreement": {"margin": 0.03, "all methods but RPBE": {"on_each_member's_sign": {"agree": 2, "disagree": 0}, "on_each_pair's_order": {"agree": 0, "disagree": 0, "too_close_to_tell": 1}}, "all methods": {"on_each_member's_sign": {"agree": 2, "disagree": 0}, "on_each_pair's_order": {"agree": 0, "disagree": 0, "too_close_to_tell": 1}}, "HSE06-D3(BJ) against r²SCAN+rVV10": {"on_each_member's_sign": {"agree": 2, "disagree": 0}, "on_each_pair's_order": {"agree": 0, "disagree": 0, "too_close_to_tell": 1}, "mean_difference": 0.045, "mean_absolute_difference_as_percent_of_the_mean_size": 3.7, "mean_absolute_difference_in_changes_between_members_as_percent_of_their_mean_size": 50.0}, "rev-vdW-DF2 against r²SCAN+rVV10": {"on_each_member's_sign": {"agree": 2, "disagree": 0}, "on_each_pair's_order": {"agree": 1, "disagree": 0}, "mean_difference": 0.14, "mean_absolute_difference_as_percent_of_the_mean_size": 11.6, "mean_absolute_difference_in_changes_between_members_as_percent_of_their_mean_size": 0.0}, "ωB97M-V against r²SCAN+rVV10": {"on_each_member's_sign": {"agree": 2, "disagree": 0}, "on_each_pair's_order": {"agree": 1, "disagree": 0}, "mean_difference": 0.015, "mean_absolute_difference_as_percent_of_the_mean_size": 2.1, "mean_absolute_difference_in_changes_between_members_as_percent_of_their_mean_size": 83.3}, "RPBE against r²SCAN+rVV10": {"on_each_member's_sign": {"agree": 2, "disagree": 0}, "on_each_pair's_order": {"agree": 1, "disagree": 0}, "mean_difference": 0.71, "mean_absolute_difference_as_percent_of_the_mean_size": 58.7, "mean_absolute_difference_in_changes_between_members_as_percent_of_their_mean_size": 33.3}}}, {"quantity": "the reaction energy, in eV", "methods_and_checks": ["Plane-wave PAW DFT on slabs in the DFT code, with no zero-point terms. A learned potential proposed the structures, r²SCAN+rVV10 converged them, and any other method is a single point on those. This sort of step missed our check against measurements. Against 4 measured apparent activation energies, of silanes with silica's OH and of water with Al–CH₃, with zero-point terms added, r²SCAN+rVV10 was off by 0.27 eV on average (31% of their mean size), and too low in 2. On the same structures the error was 0.26 eV (30%) in HSE06-D3(BJ), 0.28 eV (33%) in rev-vdW-DF2, 0.48 eV (56%) in RPBE. Of 5 differences over 0.3 eV between those cases, r²SCAN+rVV10 had the right sign in 3, and was off by 0.45 eV (55%) on average. One reference was measured in supercritical CO₂, and one is our slope through two measured rates. No barrier of a metal precursor, or on a nitride, was checked. As a rough test of energies, one molecule's ligand exchanges in r²SCAN+rVV10 released this share of a whole cycle's measured heat, which includes the film's condensation: 72% for Al₂O₃. RPBE has no dispersion term, so can put a state that dispersion binds, as it does a large adsorbed molecule, far too high. The methods' agreement is therefore also counted without it."], "members": [{"member": "Zr(NMe₂)₄", "note": "Its own record lists a doubt.", "r²SCAN+rVV10": -0.83, "HSE06-D3(BJ)": -0.75, "rev-vdW-DF2": -0.81, "RPBE": -1.41, "ωB97M-V": -0.81}, {"member": "ZrCp(NMe₂)₃", "note": "Its own record lists a doubt.", "r²SCAN+rVV10": -1.08, "HSE06-D3(BJ)": -1.01, "rev-vdW-DF2": -1.05, "RPBE": -1.66, "ωB97M-V": -1.05}], "agreement": {"margin": 0.03, "all methods but RPBE": {"on_each_member's_sign": {"agree": 2, "disagree": 0}, "on_each_pair's_order": {"agree": 1, "disagree": 0}}, "all methods": {"on_each_member's_sign": {"agree": 2, "disagree": 0}, "on_each_pair's_order": {"agree": 1, "disagree": 0}}, "HSE06-D3(BJ) against r²SCAN+rVV10": {"on_each_member's_sign": {"agree": 2, "disagree": 0}, "on_each_pair's_order": {"agree": 1, "disagree": 0}, "mean_difference": 0.075, "mean_absolute_difference_as_percent_of_the_mean_size": 7.9, "mean_absolute_difference_in_changes_between_members_as_percent_of_their_mean_size": 4.0}, "rev-vdW-DF2 against r²SCAN+rVV10": {"on_each_member's_sign": {"agree": 2, "disagree": 0}, "on_each_pair's_order": {"agree": 1, "disagree": 0}, "mean_difference": 0.025, "mean_absolute_difference_as_percent_of_the_mean_size": 2.6, "mean_absolute_difference_in_changes_between_members_as_percent_of_their_mean_size": 4.0}, "ωB97M-V against r²SCAN+rVV10": {"on_each_member's_sign": {"agree": 2, "disagree": 0}, "on_each_pair's_order": {"agree": 1, "disagree": 0}, "mean_difference": 0.025, "mean_absolute_difference_as_percent_of_the_mean_size": 2.6, "mean_absolute_difference_in_changes_between_members_as_percent_of_their_mean_size": 4.0}, "RPBE against r²SCAN+rVV10": {"on_each_member's_sign": {"agree": 2, "disagree": 0}, "on_each_pair's_order": {"agree": 1, "disagree": 0}, "mean_difference": -0.58, "mean_absolute_difference_as_percent_of_the_mean_size": 60.7, "mean_absolute_difference_in_changes_between_members_as_percent_of_their_mean_size": 0.0}}}]}